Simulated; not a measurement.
{"formula": "Hf4AuAl3", "space_group": "Pmm2", "property": "Mössbauer parameters", "of": {"nucleus": "197Au"}, "method": {"name": "r²SCAN", "program": "dft", "known_error": "Those of linear gold(I) were 11 to 38% too small, and those of square-planar gold(III) up to 1.9 mm/s off, most of all where the measured one is near zero."}, "notes": ["Spin–orbit coupling is left out, which can move the gradients at and beside Hf and Au. In our tests it moved some heavy elements' by next to nothing, and Bi's in Bi₂Se₃ by over half.", "The line was fitted to shifts from −1.47 to +2.45 mm/s, so one outside that range may be further off."], "structure": {"cell": {"a": 3.289, "b": 4.237, "c": 10.922}, "sites": [["Hf", "1a", 0, 0, 0], ["Hf", "1b", 0, 0.5, 0.3233], ["Hf", "1c", 0.5, 0, 0.4921], ["Hf", "1d", 0.5, 0.5, 0.8284], ["Au", "1a", 0, 0, 0.7308], ["Al", "1b", 0, 0.5, 0.5898], ["Al", "1c", 0.5, 0, 0.231], ["Al", "1d", 0.5, 0.5, 0.0897]], "relaxed_in": "r²SCAN", "starting_structure": "a calculated one from the Alexandria database"}, "values": {"sites": {"Au": {"isomer_shift_mm_per_s": null, "quadrupole_splitting_mm_per_s": 4.07, "Vzz_1e21_V_per_m2": 38.4, "asymmetry": 0, "Vzz_axis": "along a"}}}, "ground_state": {"method": "r²SCAN", "program": "dft", "energy_above_hull_meV_per_atom": 45, "magnetic_order": "none"}, "notes_on_the_results": {"notes": ["The parameters are for atoms at rest. Velocities are for the γ ray of 77.3 keV. The splitting has the sign of eQVzz, for the ground level's tabulated quadrupole moment Q of +547 mb (Stone, IAEA, INDC(NDS)-0833, 2021).", "At Au the isomer shift comes out as +5.46 mm/s.", "By Löwdin's projections in the DFT code, Au's d orbitals hold 9.47 electrons, and dxy + dx²−y² − (dxz + dyz)/2 − dz² is −0.06, with z along the axis of Vzz. These counts move charge from anions to cations, so they compare only between sites with like neighbours, and to about 0.03 electron. A positive imbalance makes Vzz more positive, but uneven p orbitals, which aren't counted, often outweigh it.", "The isomer shift is against a source in Pt, from the density at the nucleus by a straight line that is fitted to the measured shifts of 12 sites. It misses those by nearly a fifth of their range, so the shift isn't given as a value."]}, "run_times": {"this_property": ["r²SCAN single point with electric field gradients (8 atoms, 2,520 k-points): 5.0 min on 4 vCPUs (Intel Xeon).", "r²SCAN single point with electric field gradients on a coarser k-mesh as a check (8 atoms, 1,232 k-points): 56 s on 4 vCPUs (Intel Xeon).", "r²SCAN single point (8 atoms, 594 k-points): 65 s on 4 vCPUs (AMD EPYC).", "Together these used 28 vCPU-minutes."]}}